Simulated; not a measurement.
{"formula": "Rb2Te", "space_group": "P6_3/mmc", "property": "spin–orbit splittings at the band edges", "method": {"name": "r²SCAN with spin–orbit coupling", "program": "dft", "known_error": "In our tests on 11 semiconductors with no atom heavier than tellurium, r²SCAN's split-off energies were typically 5% under the measured ones (in Carrier and Wei, arXiv:cond-mat/0403409), while its gaps are usually too narrow, and its spin splittings have had only one test against measurement (Sakano et al., arXiv:1205.3005)."}, "notes": ["The bands, and so the gap, were made self-consistent with spin–orbit coupling, with no atom moved.", "The crystal has an inversion, which with time reversal keeps every level twofold, so no band's spins are split.", "The remaining notes are on the crystal's structure and ground state.", "A real form can lie above another if it is made at high pressure or temperature. DFT can also misrank two forms, as r²SCAN puts rutile above anatase, and hcp Co above bcc.", "The gap in r²SCAN+rVV10 is typically 20 to 30% too narrow, by our tests.", "With spin–orbit coupling a gap in r²SCAN+rVV10 is usually too narrow, so it needn't be nearer the real one than the gap without."], "caution": "Some of these results are doubtful; see the notes after them.", "values": {"r²SCAN_gap_without_the_coupling_eV": 2.09, "r²SCAN_gap_with_the_coupling_eV": 1.98, "valence_top_at": "Γ", "conduction_bottom_at": "Γ", "valence_spin_splitting_meV": 0, "valence_spin_splitting_coefficient_α_eV_Å": 0, "conduction_spin_splitting_meV": 0, "conduction_spin_splitting_coefficient_α_eV_Å": 0}, "measured": ["Measured on Rb2Te (phase not stated): band gap 3.3 eV."], "structure": {"cell": {"a": 6.056, "c": 7.795}, "sites": [["Rb", "2a", 0, 0, 0], ["Rb", "2c", "1/3", "2/3", 0.25], ["Te", "2d", "1/3", "2/3", 0.75]], "relaxed_in": "r²SCAN+rVV10", "starting_structure": "a calculated one from the Materials Project"}, "ground_state": {"method": "r²SCAN+rVV10", "program": "dft", "energy_above_hull_meV_per_atom": 10, "magnetic_order": "none"}, "notes_on_the_results": {"notes": ["Without the coupling, the valence edge at Γ has three levels within 573 meV. With it, the second pair of levels there lies 468 meV lower than the first, and the third 938 meV lower. The closest fit to one threefold level has a split-off energy of 576 meV. That doesn't count as a value, since levels so far apart may be unrelated, and fit by chance.", "Without the coupling, the conduction edge isn't a threefold level that lies clear of the other bands, so it gets no split-off energy.", "The remaining notes are on the crystal's structure and ground state.", "The crystal lies 10 meV per atom above another structure of this formula, one from the Materials Project in space group Pnma."]}, "run_times": {"this_property": ["r²SCAN single point, 2 runs (6 atoms): 5 s (48 k-points) and 6 s (180 k-points) on 4 vCPUs (AMD EPYC).", "r²SCAN single point with band energies, 2 runs (6 atoms, 48 k-points): 5 s (bands at 3 k-points) and 9 s (bands at 52 k-points) on 4 vCPUs (AMD EPYC).", "r²SCAN+SOC single point with band energies (6 atoms, 48 k-points, with a search for the band edges over many further k-points): 11 s on 16 vCPUs (AMD EPYC).", "Together these used 4.6 vCPU-minutes."]}}